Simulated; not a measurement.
{"material": "amorphous SiO₂/largely crystalline HfO₂ with an oxide layer of 50% Dy and 50% Mg", "family": "dipole layers between amorphous silica and largely crystalline hafnia", "design": {"dopant": "Mg", "codopant": "Dy", "share": 50}, "added_cations_1e14_per_cm2": {"Dy": 3.63, "Mg": 3.63}, "method": "Learned potentials made this structure. NEP89 quenched the two films, and PET-MAD relaxed them, and then, with every mass set to 25 u, melted the middle of the stack at 5000 K, held it at 3200 K for 4.5 ps, cooled it to 1400 K in 9 ps and then to 100 K, and relaxed it. r²SCAN in our DFT code at 500 eV (PAW, Γ point, dipole correction) then relaxed it for up to 12 steps, towards 0.12 eV/Å. Atoms tagged 0 stayed where the potentials put them, and those tagged 2 moved as one body. The undoped stacks' and crystalline oxides' values were calculated beforehand in our DFT code, with the same PAW files. A threshold shift is the vacuum step of a blank, which is the same stack with a layer of HfO₂, less this stack's. The learned potential is poor for open 4f shells, so it melted Y in place of Dy, and only the DFT relaxation tells the two apart. There Dy is trivalent, with its 4f electrons held in the core, so their levels are left out of the gap.", "check_against_measurements": "This method missed its check: for six elements, differences between mean shifts were 0.32 V off, where 0.25 was allowed and predicting no change gives 0.44. That supports a large change's direction, and not its size. The other quantities are unchecked. Measured with Dy alone, in other stacks: about −0.25 V from a 1 nm cap, of which an unknown share reached the interface (Van Elshocht et al., Journal of Vacuum Science and Technology B 27, 209, 2009).", "limits": "There is no silicon channel, gate metal or fixed charge, and the layer was put at the interface by hand. The potentials have no explicit long-range electrostatics. PET-MAD's energies favour large dipoles more than r²SCAN's do, so it probably exaggerates differences between layers. The slab's free faces can set its gap. The melt's height is fixed by an assumed volume for each oxide, which the added thickness mostly repeats.", "note": "This is one small glass. Its step scatters from glass to glass by 0.6 to 1.2 V, depending on the layer, so only the mean of many is a prediction. A state's shares are as our DFT code divides it among the atoms, and another division would give other shares.", "caution": "Some of these results are doubtful; see the notes after them.", "zero_of_the_shifts": "The blank only adds HfO₂ to HfO₂, which should shift nothing, yet its vacuum step lies 0.26 ± 0.05 V from that of the stack with no layer, for an unknown cause. So the zero of these shifts is unsure by about that much, and those from the blank were mostly more negative than the measured ones.", "threshold_shift_of_all_cells_V": {"mean": -0.388, "standard_error": 0.078, "cells": 128, "mean_from_the_stack_with_no_layer": -0.124}, "r2SCAN": {"vacuum_step_hafnia_less_silica_eV": -0.393, "slab_gap_eV": 4.205, "highest_filled_state_shares": {"Si": 0.0, "O": 0.95, "Hf": 0.04, "Dy": 0.01, "Mg": 0.0}, "lowest_empty_state_shares": {"Si": 0.0, "O": 0.39, "Hf": 0.61, "Dy": 0.0, "Mg": 0.0}, "threshold_shift_V": -0.569, "largest_force_left_eV_per_angstrom": 0.11, "dopants": {"Dy": {"effective_coordination_number": 5.02, "oxygen_bond_angstrom": 2.25, "share_of_its_oxygens_on_Si": 0.38, "share_of_its_oxygens_on_Hf": 0.56}, "Mg": {"effective_coordination_number": 4.68, "oxygen_bond_angstrom": 2.043, "share_of_its_oxygens_on_Si": 0.37, "share_of_its_oxygens_on_Hf": 0.68}}, "Si_O_Si_bridges": 43, "oxygens_on_one_Si": 9, "O_O_bonds": 0}, "structure_from_the_learned_potentials": {"cell_angstrom": [10.5, 10.5, 29.0], "elements": "Si O Si O O Si Si O Si O O O O Si O Si O O O O Si O Si O O Si Si Si O O O O Si O O Si O O O Si O O O Si O Si O O O O O O O Si Si O O O O O O O Si Si Si O Si O O Si O O Hf Hf Hf Hf Hf O O O Hf Hf O Hf Hf O O O O O O Hf O O O O O O Hf Hf O Hf O O O O O O Hf O O O Hf O Hf O Hf Hf O O O O O Hf O Hf O O O O O Hf Hf O Hf Hf O O O O O O O O Dy O Mg O O O O O Mg O Dy O O Mg Mg O Dy Dy", "tags": "111100101001000000000101111000010101001010100010101100110001111111110011222122222111221121121212111112121112121222121121221212121221122121112122111111111111111111", "positions_angstrom": [[7.438, 4.877, 9.267], [5.603, 2.42, 12.137], [4.48, 9.933, 16.203], [3.872, 0.869, 16.573], [0.617, 8.298, 5.94], [5.634, 7.336, 8.621], [5.909, 3.97, 11.784], [6.863, 6.361, 9.07], [5.297, 9.289, 14.048], [8.092, 10.269, 8.016], [0.619, 5.64, 6.076], [4.736, 7.72, 9.954], [3.835, 1.949, 5.45], [0.667, 4.243, 6.906], [4.625, 6.351, 7.795], [8.202, 0.136, 6.422], [4.425, 3.103, 7.691], [7.179, 9.641, 5.61], [0.771, 4.534, 8.504], [8.822, 2.155, 8.65], [4.677, 1.736, 8.53], [6.707, 3.957, 10.377], [8.435, 2.931, 7.284], [2.35, 8.786, 9.981], [4.514, 4.767, 11.348], [2.899, 4.656, 11.378], [2.643, 1.861, 10.716], [1.352, 7.004, 6.536], [7.817, 1.752, 6.299], [5.42, 7.312, 5.448], [9.778, 3.491, 6.584], [10.436, 9.602, 10.582], [3.579, 0.453, 6.093], [9.018, 6.075, 12.517], [2.006, 3.444, 6.473], [3.276, 7.654, 10.667], [9.753, 10.49, 5.942], [1.272, 7.04, 8.169], [3.217, 7.582, 12.259], [5.799, 8.831, 6.015], [3.021, 1.52, 12.265], [2.869, 7.014, 5.987], [2.154, 3.417, 10.648], [7.788, 0.97, 9.065], [6.238, 1.427, 8.854], [0.658, 9.84, 6.438], [8.833, 5.31, 9.936], [2.009, 0.063, 5.883], [0.256, 6.587, 10.523], [0.725, 9.852, 8.047], [8.049, 0.263, 10.492], [5.141, 10.463, 12.916], [3.978, 0.544, 7.671], [3.627, 3.347, 6.296], [8.932, 9.565, 11.223], [1.642, 0.87, 9.983], [5.976, 8.555, 7.608], [4.214, 4.76, 5.697], [7.401, 4.099, 7.807], [2.561, 4.654, 12.929], [8.97, 9.901, 12.777], [4.052, 1.818, 9.978], [9.18, 6.527, 11.023], [1.079, 5.938, 9.321], [4.563, 1.499, 12.973], [6.391, 4.814, 13.063], [1.156, 9.861, 9.613], [4.176, 2.216, 14.343], [4.566, 9.791, 5.532], [4.319, 6.324, 6.192], [8.492, 8.016, 10.819], [2.576, 5.962, 10.244], [6.87, 4.413, 22.02], [9.458, 2.66, 23.118], [4.207, 9.662, 23.111], [2.913, 5.326, 16.574], [9.46, 9.659, 23.116], [8.311, 0.913, 23.544], [5.461, 6.161, 21.535], [2.74, 6.162, 21.731], [1.624, 4.413, 22.022], [5.291, 6.377, 19.416], [0.939, 2.284, 17.716], [0.016, 2.535, 19.445], [9.457, 6.158, 23.118], [5.501, 4.415, 23.495], [1.448, 7.872, 19.898], [2.819, 6.673, 15.134], [0.251, 7.915, 23.484], [4.245, 8.073, 19.82], [3.699, 6.027, 18.32], [1.624, 7.913, 22.015], [1.952, 3.806, 15.804], [8.31, 4.413, 23.546], [7.116, 9.693, 17.994], [0.25, 4.408, 23.492], [3.754, 9.3, 14.816], [1.401, 0.996, 19.93], [10.486, 7.322, 16.049], [2.584, 1.158, 18.18], [4.164, 0.728, 19.439], [6.873, 7.908, 22.016], [1.847, 9.766, 18.02], [2.737, 2.665, 21.734], [6.664, 0.989, 19.844], [0.477, 1.946, 14.352], [4.626, 4.74, 15.704], [0.212, 2.655, 21.536], [5.28, 2.515, 19.384], [7.991, 6.159, 21.724], [6.745, 7.906, 19.85], [5.458, 2.671, 21.535], [6.874, 0.913, 22.016], [2.737, 9.663, 21.723], [0.212, 9.531, 19.258], [5.5, 0.914, 23.483], [7.952, 1.073, 17.907], [5.466, 9.604, 19.372], [8.311, 7.905, 23.544], [0.924, 4.39, 19.822], [7.986, 2.664, 21.73], [3.06, 7.916, 23.542], [9.415, 7.913, 19.679], [4.208, 2.664, 23.121], [9.09, 5.791, 18.263], [1.621, 0.912, 22.017], [5.933, 10.003, 15.402], [3.06, 0.911, 23.542], [8.908, 1.196, 16.208], [0.209, 9.664, 21.531], [5.501, 7.913, 23.487], [8.093, 7.842, 18.082], [7.54, 4.502, 17.771], [3.06, 4.416, 23.552], [4.209, 6.163, 23.12], [0.218, 6.27, 19.379], [5.46, 9.658, 21.528], [3.761, 2.981, 18.166], [6.375, 2.539, 17.611], [6.266, 4.394, 19.704], [0.216, 6.158, 21.538], [9.442, 0.665, 19.213], [0.251, 0.908, 23.49], [7.983, 9.66, 21.734], [9.907, 0.082, 14.577], [8.034, 4.203, 15.923], [2.218, 2.904, 14.062], [0.627, 8.703, 14.749], [1.238, 6.582, 17.549], [5.724, 7.787, 13.753], [8.831, 3.061, 18.472], [9.871, 8.84, 17.469], [2.323, 8.175, 14.008], [10.216, 5.56, 15.179], [4.45, 5.893, 13.801], [6.571, 6.326, 17.82], [4.486, 9.008, 17.506], [2.841, 7.994, 18.425], [4.677, 2.762, 16.217], [8.439, 7.398, 15.999], [8.111, 5.839, 14.422], [10.278, 3.283, 15.938]]}, "structure_after_r2SCAN": {"cell_angstrom": [10.5, 10.5, 29.0], "elements": "Si O Si O O Si Si O Si O O O O Si O Si O O O O Si O Si O O Si Si Si O O O O Si O O Si O O O Si O O O Si O Si O O O O O O O Si Si O O O O O O O Si Si Si O Si O O Si O O Hf Hf Hf Hf Hf O O O Hf Hf O Hf Hf O O O O O O Hf O O O O O O Hf Hf O Hf O O O O O O Hf O O O Hf O Hf O Hf Hf O O O O O Hf O Hf O O O O O Hf Hf O Hf Hf O O O O O O O O Dy O Mg O O O O O Mg O Dy O O Mg Mg O Dy Dy", "tags": "111100101001000000000101111000010101001010100010101100110001111111110011222122222111221121121212111112121112121222121121221212121221122121112122111111111111111111", "positions_angstrom": [[7.527, 4.914, 9.225], [5.63, 2.444, 11.99], [4.414, 10.036, 15.978], [3.792, 0.964, 16.344], [0.617, 8.298, 5.94], [5.634, 7.336, 8.621], [5.942, 3.999, 11.673], [6.863, 6.361, 9.07], [5.29, 9.349, 13.859], [8.092, 10.269, 8.016], [0.619, 5.64, 6.076], [4.744, 7.77, 9.925], [3.835, 1.949, 5.45], [0.667, 4.243, 6.906], [4.625, 6.351, 7.795], [8.202, 0.136, 6.422], [4.425, 3.103, 7.691], [7.179, 9.641, 5.61], [0.771, 4.534, 8.504], [8.822, 2.155, 8.65], [4.677, 1.736, 8.53], [6.97, 3.998, 10.423], [8.435, 2.931, 7.284], [2.362, 8.846, 9.943], [4.603, 4.704, 10.986], [3.012, 4.678, 11.214], [2.603, 1.909, 10.654], [1.352, 7.004, 6.536], [7.817, 1.752, 6.299], [5.42, 7.312, 5.448], [9.778, 3.491, 6.584], [10.467, 9.657, 10.627], [3.579, 0.453, 6.093], [8.852, 6.006, 12.293], [2.006, 3.444, 6.473], [3.273, 7.691, 10.606], [9.753, 10.49, 5.942], [1.272, 7.04, 8.169], [3.216, 7.592, 12.187], [5.799, 8.831, 6.015], [2.989, 1.571, 12.197], [2.869, 7.014, 5.987], [2.154, 3.468, 10.551], [7.788, 0.97, 9.065], [6.238, 1.427, 8.854], [0.658, 9.84, 6.438], [8.975, 5.446, 9.666], [2.009, 0.063, 5.883], [0.333, 6.599, 10.573], [0.725, 9.852, 8.047], [8.06, 0.277, 10.486], [5.128, 10.506, 12.71], [3.978, 0.544, 7.671], [3.627, 3.347, 6.296], [8.938, 9.577, 11.205], [1.593, 0.938, 9.914], [5.976, 8.555, 7.608], [4.214, 4.76, 5.697], [7.401, 4.099, 7.807], [2.748, 4.684, 12.778], [8.898, 9.844, 12.764], [4.025, 1.8, 9.957], [9.208, 6.569, 10.882], [1.078, 5.938, 9.316], [4.576, 1.546, 12.827], [6.267, 4.863, 12.978], [1.151, 9.903, 9.609], [4.219, 2.28, 14.189], [4.566, 9.791, 5.532], [4.319, 6.324, 6.192], [8.54, 8.059, 10.678], [2.62, 6.005, 10.15], [6.755, 4.573, 21.757], [9.342, 2.82, 22.856], [4.092, 9.822, 22.849], [2.831, 5.346, 16.437], [9.344, 9.82, 22.853], [8.196, 1.073, 23.281], [5.346, 6.321, 21.273], [2.624, 6.322, 21.468], [1.508, 4.573, 21.76], [5.204, 6.536, 19.171], [0.812, 2.422, 17.457], [-0.092, 2.687, 19.193], [9.342, 6.319, 22.855], [5.386, 4.576, 23.232], [1.336, 8.026, 19.629], [2.781, 6.733, 15.026], [0.136, 8.075, 23.222], [4.138, 8.227, 19.584], [3.586, 6.139, 18.152], [1.509, 8.073, 21.752], [1.846, 3.896, 15.556], [8.194, 4.573, 23.284], [7.005, 9.859, 17.748], [0.135, 4.568, 23.23], [3.724, 9.368, 14.59], [1.309, 1.155, 19.66], [10.387, 7.376, 15.837], [2.475, 1.31, 17.918], [4.058, 0.889, 19.169], [6.758, 8.068, 21.754], [1.758, 9.913, 17.748], [2.621, 2.825, 21.472], [6.553, 1.159, 19.592], [0.455, 1.925, 14.198], [4.571, 4.816, 15.595], [0.097, 2.815, 21.274], [5.164, 2.67, 19.143], [7.876, 6.319, 21.462], [6.644, 8.068, 19.584], [5.343, 2.831, 21.273], [6.759, 1.073, 21.754], [2.621, 9.823, 21.461], [0.117, 9.686, 18.982], [5.385, 1.074, 23.221], [7.845, 1.228, 17.702], [5.35, 9.754, 19.13], [8.195, 8.066, 23.281], [0.822, 4.538, 19.556], [7.871, 2.824, 21.467], [2.945, 8.076, 23.279], [9.311, 8.084, 19.375], [4.092, 2.824, 22.858], [9.001, 5.948, 17.98], [1.506, 1.072, 21.754], [5.881, 10.112, 15.203], [2.945, 1.071, 23.28], [8.815, 1.376, 16.011], [0.094, 9.824, 21.268], [5.386, 8.073, 23.225], [7.976, 8.013, 17.802], [7.441, 4.654, 17.538], [2.945, 4.576, 23.289], [4.094, 6.323, 22.858], [0.105, 6.414, 19.133], [5.344, 9.818, 21.266], [3.644, 3.142, 17.9], [6.272, 2.675, 17.379], [6.162, 4.551, 19.442], [0.101, 6.318, 21.275], [9.347, 0.817, 18.981], [0.135, 1.068, 23.228], [7.868, 9.82, 21.472], [9.854, 0.099, 14.548], [7.922, 4.321, 15.7], [2.217, 2.887, 13.917], [0.587, 8.731, 14.561], [1.141, 6.679, 17.326], [5.745, 7.849, 13.609], [8.71, 3.216, 18.268], [9.77, 9.035, 17.161], [2.283, 8.211, 13.876], [10.092, 5.657, 14.925], [4.423, 5.982, 13.741], [6.468, 6.483, 17.555], [4.403, 9.101, 17.268], [2.744, 8.116, 18.18], [4.691, 2.852, 16.022], [8.345, 7.547, 15.742], [7.983, 5.962, 14.236], [10.181, 3.36, 15.678]]}, "notes_on_the_results": {"known_limit": "Where our DFT code holds a lanthanide's 4f shell in the core, it uses pslibrary's PAW files with an added f projector. That projector was set by agreement with VASP, so a repeat in VASP isn't wholly independent. "}, "run_times": ["melt and quench of 2 cells with the learned potential PET-MAD, 64 runs (162 atoms): 2,444 to 7,464 s each on 4 vCPUs (AMD EPYC, Intel Xeon).", "r²SCAN relaxation in our DFT code, 128 runs (162 atoms): 111 to 1,557 s each on 16 vCPUs (AMD EPYC, Intel Xeon).", "HSE06 single point in our DFT code, 4 runs (162 atoms): 434 to 1,188 s each on 16 vCPUs (AMD EPYC, Intel Xeon)."]}